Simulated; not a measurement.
{"step": "Al(CH3)3I* + TiI3* → Al(CH3)2I* + Ti(CH3)I3*", "face": "Al₃Ti(110)", "about": "Part of a network of reactions for the thermal atomic layer deposition of Al3Ti on itself. The slab was cut from the crystal at rev-vdW-DF2's lattice (a = 3.833, c = 8.610 Å), and is 8.1 Å thick, with its lowest 57% of atoms held and Al outermost. In rev-vdW-DF2 it had the lowest surface energy of 23 endings of 9 low-index faces that aren't polar, each in its smallest cell, at chemical potentials midway between those of the film's equilibria with its two neighbouring solids. In rev-vdW-DF2's tests of this slab with Cl, CO and an adatom, a finer k-mesh than the energies' moved an energy of adsorption by up to 0.03 eV (1.9%), a wider cell (where the site was the same) by 0.007 eV (0.5%), and more held layers by 0.07 eV (4.5%), where the percentages are of those energies' mean size.", "method": "Plane-wave PAW DFT in our DFT code. rev-vdW-DF2 made the structures and vibrations, from starts that learned potentials proposed, and r²SCAN+rVV10, optB88-vdW and RPBE are single points on those structures. optB88-vdW is close kin to rev-vdW-DF2, so their agreement shows little, and RPBE has no dispersion, so it binds large fragments too weakly. A star marks what is adsorbed. Each fragment is alone in its cell on a clean face, where a film that grows is crowded and rough. Energies are electronic, with no zero-point energy unless they say so. The slab is Al66Ti18, with its lowest 48 atoms held, in a cell of 1.40 nm² by 27.5 Å, with a dipole correction. Its k-mesh is 2×2 shifted for structures and 3×3 shifted for energies, which are extrapolated from a Gaussian smearing of 0.2 eV. Each energy had a search for lower electronic states. rev-vdW-DF2's also tested for a magnet, and the other methods have spin only where it found one. Wavenumbers are with the slab held still, so by the reduced mass the stretch of a bond to one of its atoms is too low, by up to about half where that atom is much the lighter. Reactants and products are each at their lowest found, and apart, from runs that aren't among those timed here. Atoms count as bonded within 1.22 times the sum of their covalent radii plus 0.1 Å, and hollows of different stacking aren't told apart.", "search": "The learned potential PET-MAD began 36 scans and 80 guesses with the bonds half made, and refined the lowest, which it also tried at 24 other places. Another learned potential climbed from 32 copies of the lowest tops. DFT tried 2 of the lowest paths, and a lower one may exist. Moves between sites and conformers are taken to be faster than the step. One calculator jumped between all these structures, which is the likely cause of any warning on its trajectory's energy.", "known_errors": ["Against 15 barriers of small molecules on Ru, Rh, Ir and NiAl, derived from measurements (three are those of functionals that match molecular beams, one of them RPBE), the mean absolute error was 0.41 eV (46% of the mean size) in rev-vdW-DF2, 0.50 (55%) in r²SCAN+rVV10, 0.35 (39%) in optB88-vdW and 0.16 (18%) in RPBE. On average rev-vdW-DF2 put the 7 from the gas 0.56 eV (77%) too low, the 5 splittings on the surface 0.29 eV (31%) too low and the 3 recombinations 0.28 eV (22%) too high. In rev-vdW-DF2, 29 differences between them of over 0.2 eV (0.87 on average) were 58% off, and 86% had the right sign. So rev-vdW-DF2 missed our pass mark (0.2 eV and 25%, with differences under 50% off and 85% right in sign). RPBE met it. Trends between faces are barely tested. No measured case had a halogen, a precursor or a large ligand, or was on Mo or a silicide.", "In all 26 whole reactions that were checked against tabulated enthalpies (of metal halides, carbonyls and RuO₄), all four methods put the way from the gaseous precursor to the film too far uphill, by a mean 1.6 to 1.9 eV a molecule (47% to 57% of the mean size). Their spread doesn't show this error, and how it's shared among the steps is unknown.", "A random 162 steps were searched again on PET-MAD alone, about three times as hard and from another seed. In rev-vdW-DF2 its top was over 0.1 eV lower (about 14% of a typical barrier) in 24, and that much higher in 11. Only 10 of the lower ones were converged saddles that lead to the products, and those were at most 0.5 eV lower.", "As a test of the program alone, VASP made r²SCAN+rVV10 single points on the same structures for 1099 steps of smaller fragments without spin. Its barriers differed from our DFT code's by a mean 0.004 eV (0.6% of their mean size), and by at most 0.03."], "outcome": "On the lowest proposed path DFT couldn't converge this step's saddle, so the barrier is only an estimate, which may be too high or too low. The top is no stationary point: DFT relaxed it with its reacting coordinates held where PET-MAD's path was highest, and with springs on any other bond within the adsorbate that was about to part. ", "reaction_energy_eV": {"rev-vdW-DF2": -0.48, "r²SCAN+rVV10": -0.55, "optB88-vdW": -0.36, "RPBE": -0.09, "range": "0.46 eV, 124% of their mean size (0.19 eV without RPBE)", "signs": "agree"}, "in_rev-vdW-DF2": {"apart": {"Al(CH3)3I*": "I to 1 Al", "TiI3*": "Ti to 4 Al and 1 Ti; I to 1 Al (×2); I to 2 Al", "Al(CH3)2I*": "Al to 4 Al and 1 Ti; I to 2 Al", "Ti(CH3)I3*": "Ti to 4 Al and 1 Ti; C to 1 Al; I to 1 Al (×3)"}, "at_the_top": {"bonds_to_the_slab_Å": {"C6–Al(s)": [2.37], "I14–Al(s)": [2.86], "Ti15–Ti(s)": [2.79], "Ti15–Al(s)": [2.87, 2.95, 3.07, 3.09], "I16–Al(s)": [2.71], "I17–Al(s)": [2.96], "I18–Al(s)": [2.79]}, "own_bonds_Å": {"Al1–C2": 1.97, "Al1–C6": 2.17, "Al1–C10": 1.96, "Al1–I14": 2.79, "Ti15–I16": 2.9, "Ti15–I17": 2.76, "Ti15–I18": 2.85}, "bader_charge_e": -1.5, "bader_charges_e": {"Al1": 2.21, "C2": -0.72, "C6": -0.86, "C10": -0.71, "I14": -0.73, "Ti15": 1.07, "I16": -0.63, "I17": -0.58, "I18": -0.61}, "work_function_eV": {"clean": 4.3, "with_it": 4.56}, "d_band_centre_of_the_bonded_atoms_when_clean_eV": 1.23, "moment_of_the_cell_μB": 0.59, "largest_move_of_a_slab_atom_Å": 0.17, "wavenumbers_cm-1": "250i 85i 19 23 31 37 40 49 53 65 67 72 81 89 98 100 110 116 128 132 141 168 187 209 213 223 245 285 512 562 593 621 672 679 702 823 930 1182 1185 1263 1269 1393 1399 1403 1404 2872 2915 2928 2982 2989 2995 3008 3043 3118"}}, "doubts": ["Some of these results are doubtful; see the notes after them."], "notes_on_the_results": {"doubts": ["Ti(CH3)I3* has a moment in r²SCAN+rVV10 that differs from rev-vdW-DF2's by over 2 μB, so that energy may include the slab's own magnetism.", "The top has a moment in r²SCAN+rVV10 that differs from rev-vdW-DF2's by over 2 μB, so that energy may include the slab's own magnetism."]}, "run_times": ["a search for a fragment's poses with the learned potential PET-MAD (98 atoms): 614 s on 16 vCPUs (AMD EPYC).", "a search for a step's saddles with the learned potential PET-MAD (102 atoms): 6,001 s on 16 vCPUs (Intel Xeon).", "rev-vdW-DF2 search for a saddle and its ends in our DFT code, with the learned potential PET-MAD choosing the steps (102 atoms): 2,345 s on 16 vCPUs (Intel Xeon).", "rev-vdW-DF2 relaxation of a slab in our DFT code (84 atoms): 22 s on 16 vCPUs (AMD EPYC).", "rev-vdW-DF2 single point on a slab in our DFT code, with a search for lower electronic states, 2 runs (84 atoms): 15 to 220 s each on 16 vCPUs (AMD EPYC).", "r²SCAN+rVV10 single point on a slab in our DFT code, with a search for lower electronic states (84 atoms): 85 s on 16 vCPUs (AMD EPYC).", "optB88-vdW single point on a slab in our DFT code, with a search for lower electronic states (84 atoms): 29 s on 16 vCPUs (AMD EPYC).", "RPBE single point on a slab in our DFT code, with a search for lower electronic states (84 atoms): 21 s on 16 vCPUs (AMD EPYC).", "searches for saddles and their ends with a learned potential, and not DFT (102 atoms): 41 s on one shared H100.", "rev-vdW-DF2 single point on a slab in our DFT code, with a search for lower electronic states (102 atoms): 127 s on 32 vCPUs (AMD EPYC).", "r²SCAN+rVV10 single point on a slab in our DFT code, with a search for lower electronic states (102 atoms): 672 s on 32 vCPUs (AMD EPYC).", "optB88-vdW single point on a slab in our DFT code, with a search for lower electronic states (102 atoms): 343 s on 32 vCPUs (Intel Xeon).", "RPBE single point on a slab in our DFT code, with a search for lower electronic states (102 atoms): 91 s on 32 vCPUs (AMD EPYC).", "rev-vdW-DF2 force constants of an adsorbate by finite differences in our DFT code, 3 runs (102 atoms): 983 to 2,337 s each on 16 vCPUs (AMD EPYC, Intel Xeon)."]}